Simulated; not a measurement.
{"formula": "Rb2PtAs2", "space_group": "Cmcm", "property": "quasiparticle band gap", "method": {"name": "G₀W₀ from r²SCAN with the DFT code's correction for the incomplete basis, without phonons or spin–orbit coupling, but for the values that name the coupling", "program": "The DFT code, with the basis correction from", "known_error": "In our tests on 13 compounds of Ru, Pd, Os, Ir or Pt, G₀W₀ from r²SCAN with the basis correction and the self-energy's diagonal alone missed 8 measured band gaps by 0.1 eV on average (by 13% in the median) and by 0.3 at worst, and was too wide in 5 and too narrow in 3. It lay from 0.12 eV below to 0.54 eV above the 5 measured optical gaps, which excitons can lower, and differed from them by 10% in the median. Spin–orbit coupling was included in those tests."}, "notes": ["For the gap with spin–orbit coupling, each band edge is moved as the coupling moves it in r²SCAN.", "Coordinates of k are in the reciprocal axes of the conventional cell."], "values": {"band_gap_eV": 1.36, "gap_type": "direct, or nearly so", "valence_top_at": "zone-boundary point k = (0.5, 0.5, 0)", "conduction_bottom_at": "zone-boundary point k = (0.5, 0.5, 0)", "least_direct_gap_eV": 1.36, "numerical_error_eV": 0.26, "quasiparticle_weight_at_valence_top": 0.72, "quasiparticle_weight_at_conduction_bottom": 0.77, "gap_between_the_same_states_in_r²SCAN_eV": 0.62, "gap_between_the_same_states_with_bare_exchange_eV": 6.9, "band_gap_with_spin_orbit_eV": 1.35, "gap_type_with_spin_orbit": "indirect, but nearly direct", "valence_top_with_spin_orbit_at": "zone-boundary point k = (0, 1, 0)", "least_direct_gap_with_spin_orbit_eV": 1.36}, "structure": {"cell": {"a": 6.592, "b": 14.595, "c": 6.214}, "sites": [["Rb", "4c", 0, 0.2048, 0.25], ["Rb", "4c", 0, 0.5848, 0.25], ["Pt", "4a", 0, 0, 0], ["As", "8g", 0.1837, 0.8937, 0.25]], "relaxed_in": "r²SCAN+rVV10", "starting_structure": "a calculated one from the Materials Project"}, "ground_state": {"method": "r²SCAN+rVV10", "program": "dft", "energy_above_hull_meV_per_atom": 0, "band_gap_eV": 0.58, "band_gap_with_spin_orbit_eV": 0.57, "magnetic_order": "none"}, "notes_on_the_results": {"notes": ["G₀W₀ starts from r²SCAN without rVV10, whose gap on this structure is 0.59 eV.", "Other k-points, in another valley or along a flat band, lie so near an edge in energy that whether the gap is direct is too close to tell. Taken at face value, the valence band is about as high at Γ as at the zone-boundary point k = (0.5, 0.5, 0), and the conduction band is 0.05 eV higher at a point near k = (0.52, 0.02, 0.26) than at the zone-boundary point k = (0.5, 0.5, 0).", "In r²SCAN+rVV10 the valence-band top is at Γ, where G₀W₀'s band is too near its own top to tell which is higher.", "On 96 k-points, with the screening and the empty bands cut off at 100 eV, G₀W₀'s gap is an unconverged 0.72 eV between the final edge states. Extrapolating the mesh, from 48 and 96 points, changes that by +0.01 eV. The DFT code's own correction for the incomplete basis, taken from two further runs on 48 k-points, one without it and one with it and with the program's own choice of bands and screening cutoff, changes it by +0.63 eV. The numerical error is about ±0.26 eV, mostly from the basis. The basis's share of that error isn't measured for this crystal, but is taken as 40% of the correction, and at least 0.25 eV.", "The compact d levels of Pt converge very slowly with the basis in GW, so where they form a band edge, the gap rests on the DFT code's correction for that basis, and may be off by a few tenths of an eV. Its accuracy isn't established for Pt, where the error may be larger.", "Spin–orbit coupling changes r²SCAN's gap by under 0.02 eV.", "As is usual, this G₀W₀ takes only the self-energy's diagonal, and linearises the quasiparticle equation. The weights Z are from the runs without the basis correction.", "The DFT code gives the quasiparticle levels and their correction for the basis, and our own scripts extrapolate them in k-points and interpolate them onto a denser mesh of k-points.", "The remaining notes are on the crystal's structure and ground state.", "An estimate puts this formula's other structure higher. It rests on a stored DFT result in the DFT code's r²SCAN, shifted by a fit to the scale of the DFT code's r²SCAN+rVV10. Only the shift depends on a structure that a learned potential relaxed."]}, "run_times": {"this_property": ["G₀W₀@r²SCAN quasiparticle energies with their ground state, 2 runs (10 atoms, 745 bands, 100 eV screening cutoff): 13 s (3×3×3 k-mesh) and 27 s (48 k-points) on 16 vCPUs (AMD EPYC).", "G₀W₀@r²SCAN quasiparticle energies with their ground state (10 atoms, 96 k-points, 745 bands, 100 eV screening cutoff): 47 s on 60 vCPUs (Intel Xeon).", "r²SCAN+rVV10 single point with band energies, 3 runs (10 atoms, 96 k-points): from 19 s (bands at 3 k-points) to 21 s (bands at 18 k-points) on 4 vCPUs (Intel Xeon), summing to 60 s.", "G₀W₀@r²SCAN quasiparticle energies without the basis correction, with their ground state (10 atoms, 48 k-points, 745 bands, 100 eV screening cutoff): 1.9 min on 4 vCPUs (Intel Xeon).", "G₀W₀@r²SCAN quasiparticle energies with the basis correction, with their ground state (10 atoms, 48 k-points, 442 bands, 100 eV screening cutoff): 95 s on 4 vCPUs (Intel Xeon).", "r²SCAN single point, 2 runs (10 atoms): 9 s (36 k-points) and 12 s (128 k-points) on 4 vCPUs (AMD EPYC).", "r²SCAN single point with band energies (10 atoms, 96 k-points, bands at 97 k-points): 9 s on 16 vCPUs (AMD EPYC).", "r²SCAN single point with band energies, 3 runs (10 atoms, 96 k-points): from 12 s (bands at 10 k-points) to 21 s (bands at 52 k-points) on 4 vCPUs (AMD EPYC), summing to 53 s.", "r²SCAN+SOC single point with band energies (10 atoms, 48 k-points, with a search for the band edges over many further k-points): 12 s on 16 vCPUs (AMD EPYC).", "r²SCAN single point with band energies (10 atoms, 96 k-points, bands at 3 k-points): 15 s on 4 vCPUs (Intel Xeon).", "Together these used 87 vCPU-minutes."]}}